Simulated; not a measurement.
{"molecule": "Te(tBu)Cl", "what": "The cross section and rate for the ionisation of (tert-butyl)chlorotellurium by electrons, with its polarisability, in the gas", "formula": "C4H9ClTe", "ligands": {"tBu": "tert-butyl"}, "about": "Each species is calculated as one molecule in vacuum, in its lowest form found. Molecules are chosen to fill series, and some have never been made.", "series": ["The ions of M(tBu)Cl, in the gas", "The ions of TeClX, in the gas", "The ions of Te(tBu)X, in the gas", "The ions of Te(tBu)₂₋ₙClₙ, in the gas"], "method": {"structure": "The lowest form found of the neutral, a singlet, from starts that the learned potential OrbMol-v2 proposed. It was relaxed in ωB97X-D3(BJ), in PySCF.", "cross_section": "The binary-encounter-Bethe (BEB) model of Kim and Rudd (Phys. Rev. A 50, 3954), a formula with no fitted constant, on the binding and kinetic energies of Hartree–Fock orbitals from PySCF 2.15.1. Those are in def2-TZVP. The level with the largest share (93%) of the orbital that ωB97X-D3(BJ)'s ion lacks is moved to ωB97M-V's vertical ionisation energy, as is any that lies above that, and the others keep Hartree–Fock's energies, which are often too deep. The rates depend strongly on those levels, so they're rougher than the peak. It's the total over all the ions that a collision gives, but leaves out excitation followed by autoionisation. Orbitals of like energies are listed together. Atoms beyond Ne have that basis uncontracted, and SBKJC core potentials, after Huo and Kim (Chem. Phys. Lett. 319, 576). Ionisation from those cores is left out.", "on_G₀W₀'s_levels": "The same sum, on ωB97X-D3(BJ)'s orbitals in that basis, with their binding energies from PySCF's G₀W₀ (density-fitted, by analytic continuation), and with no level moved. Each estimates a band of the photoelectron spectrum, without spin–orbit coupling, though beyond about 20 eV a real band often breaks up into satellites. Levels that DFT puts deeper than 40 eV only keep DFT's energies, and are marked so. A level's make-up is Löwdin's, in the free atoms' orbitals.", "dipole_and_polarisability": "ωB97M-V without its VV10 term, in PySCF, with all electrons in x2c-TZVPPall and diffuse functions. The polarisability is the electronic part alone, from the dipole in small static fields."}, "checks_against_measurements": ["On 13 measured peak cross sections of main-group molecules (etchants, CO2 and halides of Si, Ga, Ge and Sn), BEB on Hartree–Fock's levels is off by a mean of 1.54 Å² (20.6%), and it misses the limits that were set beforehand (20% in values, 50% in their differences, and 85% of those with the right sign). Its mean signed error is -9.8%, and its largest is 3.71 Å². Its differences between related molecules are 38% off, and 10 of the 11 that are clearly not zero have the right sign. On those 13, BEB on G₀W₀'s levels is off by 22.7%, and misses the limits too. On 7 more (alcohols, oxides of nitrogen and C2H2), which are too few to judge, the two are off by 12.5% and 20.6%, or 16.1% and 19.5% with a rough value for SiMe4.", "The rates, and the cross sections away from the peak, aren't checked.", "On 240 measured photoelectron bands up to 20 eV, of 50 small closed-shell molecules with no metal (matched in order), G₀W₀ is off by a mean of 0.24 eV (1.6%) and at most 1.0 eV, which passes the limit of 3% that was set beforehand. On 58 measured first bands of closed shells, many with heavy atoms, G₀W₀ is off by a mean of 0.15 eV (1.3%) and at most 0.5 eV, which passes the limit of 3% that was set beforehand. Radicals' aren't checked.", "On 16 measured polarisabilities (of hydrides, halides, three metallocenes and OsO4), ωB97M-V is off by a mean of 0.31 Å³ (3.6%), which passes the limit of 6% that was set beforehand, as do its trends. It had no case like this one, so this counts as unchecked."], "vertical_ionisation_energy_eV": {"ωB97M-V": 8.07, "PBE0-D3(BJ)": 7.96, "r²SCAN-D4": 7.89, "B2GP-PLYP-D3(BJ)": 8.01, "CCSD(T)": 8.1}, "Hartree–Fock_orbitals_[binding_eV,kinetic_eV,electrons]": [[8.2, 14.9, 2, "moved to the ionisation energy"], [10.3, 24.0, 2], [12.7, 23.0, 4], [13.0, 23.7, 2], [13.4, 32.3, 4], [14.4, 28.4, 2], [15.1, 26.2, 4], [16.8, 26.0, 4], [16.9, 22.0, 2], [19.7, 29.1, 2], [22.3, 19.6, 2], [25.8, 34.8, 4], [29.2, 16.7, 2], [30.3, 30.8, 2], [306.0, 435.9, 8]], "BEB_cross_section_Å²": {"10 eV": 0.659, "12 eV": 1.52, "15 eV": 3.45, "20 eV": 7.65, "30 eV": 13.5, "50 eV": 17.9, "70 eV": 18.6, "100 eV": 17.7, "200 eV": 13.6, "500 eV": 7.77, "1000 eV": 4.66}, "its_peak": {"eV": 68, "Å²": 18.6}, "BEB_rate_coefficient_for_Maxwellian_electrons_m³_per_s": {"kT = 2 eV": {"value": 8.5e-16, "with_the_methods'_highest_and_lowest_ionisation_energies": [8.4e-16, 9.4e-16]}, "kT = 3 eV": {"value": 5.4e-15, "with_the_methods'_highest_and_lowest_ionisation_energies": [5.3e-15, 5.7e-15]}, "kT = 5 eV": {"value": 3e-14, "with_the_methods'_highest_and_lowest_ionisation_energies": [2.9e-14, 3.1e-14]}, "kT = 10 eV": {"value": 1.4e-13, "with_the_methods'_highest_and_lowest_ionisation_energies": [1.4e-13, 1.4e-13]}}, "on_G₀W₀'s_levels": {"G₀W₀_levels_[binding_eV,kinetic_eV,electrons,make-up]": [[8.0, 15.7, 2, "85% Te 5p"], [10.0, 25.3, 2, "33% C 2p, 33% Te 5p"], [11.8, 23.4, 4, "76% Cl 3p"], [12.3, 29.5, 2, "43% C 2p, 31% Cl 3p"], [12.4, 34.2, 2, "72% C 2p, 24% H 1s"], [12.6, 25.8, 2, "34% Cl 3p, 31% C 2p"], [13.5, 29.1, 2, "57% C 2p, 41% H 1s"], [14.2, 26.4, 4, "58% C 2p, 34% H 1s"], [15.5, 26.5, 4, "68% C 2p, 26% H 1s"], [15.7, 22.3, 2, "53% C 2p, 22% H 1s"], [17.9, 32.6, 2, "34% C 2p, 23% H 1s"], [19.8, 17.4, 2, "47% Te 5s, 21% C 2p"], [22.7, 35.6, 4, "48% C 2s, 32% H 1s"], [24.9, 19.7, 2, "66% Cl 3s"], [25.8, 28.0, 2, "49% C 2s"], [280.0, 435.5, 8, "99% C 1s", "DFT's"]], "BEB_cross_section_Å²": {"10 eV": 0.678, "12 eV": 1.63, "15 eV": 4.22, "20 eV": 9.07, "30 eV": 15.6, "50 eV": 20.2, "70 eV": 20.7, "100 eV": 19.6, "200 eV": 14.9, "500 eV": 8.48, "1000 eV": 5.07}, "its_peak": {"eV": 65, "Å²": 20.8}, "BEB_rate_coefficient_for_Maxwellian_electrons_m³_per_s": {"kT = 2 eV": 9.7e-16, "kT = 3 eV": 6.3e-15, "kT = 5 eV": 3.5e-14, "kT = 10 eV": 1.6e-13}, "agreement": "Its first level, at 8.01 eV, is 1% below ωB97M-V's vertical ionisation energy. Its peak is 12% above that on Hartree–Fock's levels, and its rate at kT = 3 eV is 17% above theirs."}, "in_ωB97M-V": {"dipole_moment_D": 2.79, "mean_polarisability_Å³": 15.8}, "atoms_in_ωB97X-D3(BJ)_Å": "Te 0.000 0.000 0.000; C -2.672 0.843 0.804; C -1.685 -0.211 1.317; C -2.265 -1.619 1.194; C -1.254 0.086 2.752; H -2.972 0.649 -0.239; H -3.586 0.821 1.422; H -2.254 1.861 0.868; H -1.522 -2.381 1.475; H -3.131 -1.723 1.871; H -2.600 -1.827 0.167; H -0.477 -0.617 3.088; H -0.858 1.108 2.849; H -2.121 -0.017 3.428; Cl 1.306 -1.661 0.985", "run_times": ["ωB97X-D3(BJ) relaxations of a neutral species, with its vibrations, and its single points in four functionals and with spin–orbit coupling, and its ions at that structure, its Hartree–Fock orbitals and its dipole in small fields, in PySCF (15 atoms): 615 s on 8 vCPUs (Intel Xeon).", "ωB97X-D3(BJ) single points of a neutral and its cation, with the neutral's Hartree–Fock orbitals and G0W0 levels, in PySCF (15 atoms): 102 s on 8 vCPUs (AMD EPYC)."]}